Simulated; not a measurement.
{"step": "SiI* → I* + Si*", "face": "IrSi(011)", "about": "Part of a network of reactions for the thermal atomic layer deposition of IrSi on itself. The slab was cut from the crystal at rev-vdW-DF2's lattice (a = 5.556, b = 3.295, c = 6.265 Å), and is 7.4 Å thick, with its lowest 50% of atoms held and Si outermost. In rev-vdW-DF2 it had the lowest surface energy, by only 1 to 3%, of 38 endings of 9 low-index faces that aren't polar, each in its smallest cell, at chemical potentials midway between those of the film's equilibria with its two neighbouring solids. In rev-vdW-DF2's tests of this slab with Cl, CO and an adatom, a finer k-mesh than the energies' moved an energy of adsorption by up to 0.03 eV (1.6%), and more held layers by 0.07 eV (4.1%), where the percentages are of those energies' mean size.", "method": "Plane-wave PAW DFT in our DFT code. rev-vdW-DF2 made the structures and vibrations, from starts that learned potentials proposed, and r²SCAN+rVV10, optB88-vdW and RPBE are single points on those structures. optB88-vdW is close kin to rev-vdW-DF2, so their agreement shows little, and RPBE has no dispersion, so it binds large fragments too weakly. A star marks what is adsorbed. Each fragment is alone in its cell on a clean face, where a film that grows is crowded and rough. Energies are electronic, with no zero-point energy unless they say so. The slab is Ir48Si48, with its lowest 48 atoms held, in a cell of 1.57 nm² by 25 Å, with a dipole correction. Its k-mesh is 2×2 shifted for structures and 2×2 shifted for energies, which are extrapolated from a Gaussian smearing of 0.2 eV. Each energy had a search for lower electronic states. rev-vdW-DF2's also tested for a magnet, and the other methods have spin only where it found one. Wavenumbers are with the slab held still, so by the reduced mass the stretch of a bond to one of its atoms is too low, by up to about half where that atom is much the lighter. Reactants and products are each at their lowest found, and apart, from runs that aren't among those timed here. Atoms count as bonded within 1.22 times the sum of their covalent radii plus 0.1 Å, and hollows of different stacking aren't told apart.", "search": "The learned potential PET-MAD began 18 scans and 40 guesses with the bonds half made, and refined the lowest, which it also tried at 24 other places. Another learned potential climbed from 32 copies of the lowest tops. DFT tried 3 of the lowest paths, and a lower one may exist. Moves between sites and conformers are taken to be faster than the step. One calculator jumped between all these structures, which is the likely cause of any warning on its trajectory's energy.", "known_errors": ["Against 15 barriers of small molecules on Ru, Rh, Ir and NiAl, derived from measurements (three are those of functionals that match molecular beams, one of them RPBE), the mean absolute error was 0.41 eV (46% of the mean size) in rev-vdW-DF2, 0.50 (55%) in r²SCAN+rVV10, 0.35 (39%) in optB88-vdW and 0.16 (18%) in RPBE. On average rev-vdW-DF2 put the 7 from the gas 0.56 eV (77%) too low, the 5 splittings on the surface 0.29 eV (31%) too low and the 3 recombinations 0.28 eV (22%) too high. In rev-vdW-DF2, 29 differences between them of over 0.2 eV (0.87 on average) were 58% off, and 86% had the right sign. So rev-vdW-DF2 missed our pass mark (0.2 eV and 25%, with differences under 50% off and 85% right in sign). RPBE met it. Trends between faces are barely tested. No measured case had a halogen, a precursor or a large ligand, or was on Mo or a silicide.", "A random 162 steps were searched again on PET-MAD alone, about three times as hard and from another seed. In rev-vdW-DF2 its top was over 0.1 eV lower (about 14% of a typical barrier) in 24, and that much higher in 11. Only 10 of the lower ones were converged saddles that lead to the products, and those were at most 0.5 eV lower.", "As a test of the program alone, VASP made r²SCAN+rVV10 single points on the same structures for 1099 steps of smaller fragments without spin. Its barriers differed from our DFT code's by a mean 0.004 eV (0.6% of their mean size), and by at most 0.03."], "outcome": "The top is a saddle that was converged on DFT's forces, with a negative curvature along its mode. DFT relaxations from its two sides gave the structures before and after it. Those could stop at 0.05 eV/Å, so either may be a shelf and no true minimum.", "top_above_the_reactants_eV": {"rev-vdW-DF2": 0.05, "r²SCAN+rVV10": 0.06, "optB88-vdW": 0.07, "RPBE": 0.05, "range": "0.02 eV, of values near zero (0.02 eV without RPBE)"}, "reaction_energy_eV": {"rev-vdW-DF2": -0.17, "r²SCAN+rVV10": -0.24, "optB88-vdW": -0.14, "RPBE": -0.33, "range": "0.19 eV, 86% of their mean size (0.10 eV without RPBE)", "signs": "agree"}, "rates": {"about": "By transition-state theory, at kT/h over the highest in free energy of the top and the two sides, with no tunnelling, diffusion or count of equivalent paths. Where two fragments meet, a constant is per site, and is to be multiplied by both coverages. The adsorbate's atoms vibrate harmonically on a rigid slab, with imaginary modes and those under 50 cm⁻¹ raised to that, which understates the entropy of what is loosely bound.", "°C": [200, 300, 400], "forward": {"rev-vdW-DF2_zero_point_change_to_the_top_eV": -0.01, "rev-vdW-DF2_prefactor_over_the_top_at_300_°C_per_s": "3.2e+12", "log10_rate_constant_per_s": {"rev-vdW-DF2": [12.0, 12.1, 12.2], "r²SCAN+rVV10": [11.9, 12.0, 12.1], "optB88-vdW": [11.8, 11.9, 12.0], "RPBE": [12.1, 12.2, 12.2], "range": [0.3, 0.3, 0.2], "range_without_RPBE": [0.2, 0.2, 0.2]}}, "backward": {"rev-vdW-DF2_zero_point_change_to_the_top_eV": -0.01, "rev-vdW-DF2_prefactor_over_the_top_at_300_°C_per_s": "3.9e+12", "log10_rate_constant_per_s": {"rev-vdW-DF2": [10.3, 10.7, 11.0], "r²SCAN+rVV10": [9.5, 10.0, 10.4], "optB88-vdW": [10.4, 10.8, 11.1], "RPBE": [8.6, 9.3, 9.8], "range": [1.8, 1.5, 1.3], "range_without_RPBE": [0.9, 0.8, 0.7]}}}, "in_rev-vdW-DF2": {"apart": {"SiI*": "Si to 2 Ir; I to 1 Si", "I*": "I to 1 Si", "Si*": "Si to 3 Ir and 2 Si"}, "along_the_path": {"before": {"eV_against_the_top_on_the_structures_mesh": -0.05, "parting_Si1–I2_Å": 3.07, "bonded": "Si to 2 Ir; I to 1 Si"}, "top": {"eV_against_the_top_on_the_structures_mesh": 0.0, "parting_Si1–I2_Å": 3.43, "bonded": "Si to 2 Ir; I to 1 Si"}, "after": {"eV_against_the_top_on_the_structures_mesh": -0.21, "parting_Si1–I2_Å": 4.47, "bonded": "Si to 3 Ir and 2 Si; I to 1 Si"}}, "at_the_top": {"bonds_to_the_slab_Å": {"Si1–Ir(s)": [2.34, 2.44], "I2–Si(s)": [2.53]}, "bader_charge_e": 0.35, "bader_charges_e": {"Si1": 0.8, "I2": -0.45}, "work_function_eV": {"clean": 4.95, "with_it": 5.05}, "d_band_centre_of_the_bonded_atoms_when_clean_eV": -2.11, "largest_move_of_a_slab_atom_Å": 0.2, "wavenumbers_cm-1": "59i 28 36 129 193 332", "structure_Å": "Si1 0.00 0.00 1.18; I2 -2.88 -1.11 2.70; Ir(s) -1.28 0.26 -0.76; Ir(s) 0.75 -1.64 -0.47; Si(s) -3.22 -0.92 0.19"}}, "run_times": ["a search for a fragment's poses with the learned potential PET-MAD (98 atoms): 210 s on 16 vCPUs (Intel Xeon).", "a search for a step's saddles with the learned potential PET-MAD (98 atoms): 666 s on 16 vCPUs (AMD EPYC).", "rev-vdW-DF2 search for a saddle and its ends in our DFT code, with the learned potential PET-MAD choosing the steps (98 atoms): 966 s on 16 vCPUs (Intel Xeon).", "rev-vdW-DF2 relaxation of a slab in our DFT code (96 atoms): 55 s on 16 vCPUs (AMD EPYC).", "rev-vdW-DF2 single point on a slab in our DFT code, with a search for lower electronic states, 3 runs (96 to 98 atoms): 29 to 266 s each on 16 vCPUs (AMD EPYC).", "r²SCAN+rVV10 single point on a slab in our DFT code, with a search for lower electronic states, 2 runs (96 to 98 atoms): 116 to 227 s each on 16 vCPUs (AMD EPYC, Intel Xeon).", "optB88-vdW single point on a slab in our DFT code, with a search for lower electronic states, 2 runs (96 to 98 atoms): 31 to 63 s each on 16 vCPUs (AMD EPYC, Intel Xeon).", "RPBE single point on a slab in our DFT code, with a search for lower electronic states, 2 runs (96 to 98 atoms): 21 to 29 s each on 16 vCPUs (AMD EPYC).", "searches for saddles and their ends with a learned potential, and not DFT (98 atoms): 20 s on one shared H100.", "rev-vdW-DF2 force constants of an adsorbate by finite differences in our DFT code (98 atoms): 335 s on 16 vCPUs (Intel Xeon)."]}